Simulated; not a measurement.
{"formula": "Ba3B6O11F2", "space_group": "P2_1", "property": "vacancy", "of": {"defect": "F vacancy", "site": ["F", "2a", 0.3675, 0.933, 0.3863], "charge": 0}, "method": {"name": "r²SCAN supercell, relaxed in a fixed cell", "program": "dft", "known_error": "In 25 pure metals the vacancy's energy was 0.3 eV from the measured one on average and up to 1.1 eV off, and five vacancies other than O's in compounds with a gap were 0.2 to 1.1 eV too low; no alloy or metallic compound was checked, and of magnetic compounds only two oxides, whose O vacancies were 0.3 and 0.9 eV too high."}, "notes": ["It is in a supercell of 88 atoms that repeats every 10.6 Å.", "In the compound the chemical potential of F is at most its element's, and wherever it is lower, the vacancy costs less by as much.", "Only the neutral defect was calculated, though in a crystal with a gap a charged one may cost less.", "An element's sites are numbered in the order in which the structure lists them.", "The remaining notes are on the crystal's structure and ground state.", "The gap in r²SCAN is typically 20 to 30% too narrow, by our tests."], "values": {"formation_energy_with_its_atom_put_in_its_element_eV": 6.62, "the_same_with_no_atom_moved_eV": 6.63, "element_as": "F₂ molecules", "change_of_net_moment_muB": 1.0}, "structure": {"cell": {"a": 6.571, "b": 8.521, "c": 9.696, "beta": 101.27}, "sites": [["Ba", "2a", 0.0054, 0, 0.2398], ["Ba", "2a", 0.4363, 0.1537, 0.9649], ["Ba", "2a", 0.4383, 0.6465, 0.4578], ["B", "2a", 0.0052, 0.3202, 0.4524], ["B", "2a", 0.0791, 0.6274, 0.1358], ["B", "2a", 0.0821, 0.8528, 0.9338], ["B", "2a", 0.0916, 0.0959, 0.6349], ["B", "2a", 0.289, 0.3818, 0.2026], ["B", "2a", 0.3091, 0.8596, 0.7335], ["O", "2a", 0.0067, 0.6761, 0.2648], ["O", "2a", 0.0538, 0.4765, 0.4483], ["O", "2a", 0.0578, 0.022, 0.9584], ["O", "2a", 0.1164, 0.2917, 0.1582], ["O", "2a", 0.1214, 0.773, 0.0692], ["O", "2a", 0.1415, 0.2207, 0.535], ["O", "2a", 0.1765, 0.7612, 0.6237], ["O", "2a", 0.2618, 0.8214, 0.8687], ["O", "2a", 0.2841, 0.5414, 0.1864], ["O", "2a", 0.2876, 0.0241, 0.6958], ["O", "2a", 0.4704, 0.307, 0.2637], ["F", "2a", 0.3583, 0.4359, 0.8874], ["F", "2a", 0.3675, 0.933, 0.3863]], "relaxed_in": "r²SCAN", "starting_structure": "a measured one from the Crystallography Open Database"}, "ground_state": {"method": "r²SCAN", "program": "dft", "energy_above_hull_meV_per_atom": 0, "magnetic_order": "none"}, "notes_on_the_results": {"notes": ["Of the sites that DFT relaxed, the cheapest is F2.", "Relaxing moves the nearest atoms: 3 Ba by 0.03 Å outwards on average.", "The crystal's gap in r²SCAN is 5.94 eV, and the vacancy leaves 1.0 electrons in it, about 4.1 eV above the valence band, and 1.0 empty states in it, about 5.5 eV above the valence band.", "A learned potential (PET-OMat) gave DFT its first guesses, and found no other low minimum by pushing the atoms around this vacancy. Also relaxed: F1, at the same energy (its largest move is F's 0.11 Å and its highest filled level lies about 4.1 eV above the valence band)."]}, "run_times": {"this_property": ["The learned potential PET-OMat, relaxations of a supercell with a vacancy (87 atoms, 2 defect positions): 2.6 min on 16 vCPUs (AMD EPYC).", "r²SCAN relaxation in a fixed cell, 5 runs (9 k-points): from 43 s (88 atoms, 5 steps) to 84 s (87 atoms, spin-polarised, 5 steps) on 16 vCPUs, summing to 5.1 min.", "r²SCAN single point, 9 runs: from 22 s (44 atoms, 32 k-points) to 2.8 min (87 atoms, 16 k-points, spin-polarised) on 16 vCPUs (Intel Xeon), summing to 12 min.", "r²SCAN single point (44 atoms, 18 k-points): 51 s on 4 vCPUs (Intel Xeon).", "Together these used 5.3 vCPU-hours.", "Its runs, timed or not, include those on the perfect crystal, but not any shared ones behind its element's energy."]}}